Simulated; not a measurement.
{"material": "amorphous SiO₂/largely crystalline HfO₂ with an oxide layer of Hg, at 3.6×10¹⁴ cations/cm²", "family": "thinner and thicker dipole layers between amorphous silica and largely crystalline hafnia", "design": {"dopant": "Hg", "codopant": null, "share": 50, "cations": 4}, "added_cations_1e14_per_cm2": {"Hg": 3.63}, "method": "Learned potentials made this structure. NEP89 quenched the two films, and PET-MAD relaxed them, and then, with every mass set to 25 u, melted the middle of the stack at 5000 K, held it at 3200 K for 4.5 ps, cooled it to 1400 K in 9 ps and then to 100 K, and relaxed it. r²SCAN at 500 eV (PAW, Γ point, dipole correction) then relaxed it for up to 12 steps, towards 0.12 eV/Å. Atoms tagged 0 stayed where the potentials put them, and those tagged 2 moved as one body. The undoped stacks' and crystalline oxides' values were calculated beforehand in the DFT code, with the same PAW files. A threshold shift is the vacuum step of a blank, which is the same stack with a layer of HfO₂, less this stack's. The blank's layer has as many cations as this one. What HSE06 adds to the blank is taken from a blank with eight. No cell was tested for whether bonds still join the silica to the hafnia.", "check_against_measurements": "At this dose the method failed its check. With La, Al and Y, mean shifts from the blank were 0.165 V off, where predicting no shift gives 0.166, though the three came out in the measured order. From the stack with no layer, which wasn't the check's zero, they were 0.05 V off. The measured values were interpolated or scaled from other doses, and the other elements and quantities are unchecked at this one. No measured shift was compared for Hg.", "limits": "There is no silicon channel, gate metal or fixed charge, and the layer was put at the interface by hand. The potentials have no explicit long-range electrostatics. PET-MAD's energies favour large dipoles more than r²SCAN's do, so it probably exaggerates differences between layers. The slab's free faces can set its gap. The melt's height is fixed by an assumed volume for each oxide, which the added thickness mostly repeats.", "note": "This is one small glass. Its step scatters from glass to glass by 0.6 to 1.2 V, depending on the layer, so only the mean of many is a prediction. A state's shares are as the DFT code divides it among the atoms, and another division would give other shares.", "zero_of_the_shifts": "The blank only adds HfO₂ to HfO₂, which should shift nothing, yet its vacuum step lies 0.21 ± 0.05 V from that of the stack with no layer, for an unknown cause. So the zero of these shifts is unsure by about that much, and those from the blank were mostly more negative than the measured ones.", "threshold_shift_of_all_cells_V": {"mean": -0.625, "standard_error": 0.087, "cells": 96, "mean_from_the_stack_with_no_layer": -0.365}, "r2SCAN": {"vacuum_step_hafnia_less_silica_eV": -0.899, "slab_gap_eV": 3.094, "highest_filled_state_shares": {"O": 0.94, "Si": 0.02, "Hf": 0.03, "Hg": 0.01}, "lowest_empty_state_shares": {"O": 0.5, "Si": 0.03, "Hf": 0.05, "Hg": 0.42}, "threshold_shift_V": -0.548, "largest_force_left_eV_per_angstrom": 0.107, "dopants": {"Hg": {"effective_coordination_number": 2.0, "oxygen_bond_angstrom": 2.005, "share_of_its_oxygens_on_Si": 0.71, "share_of_its_oxygens_on_Hf": 0.29}}, "Si_O_Si_bridges": 45, "oxygens_on_one_Si": 6, "O_O_bonds": 0}, "structure_from_the_learned_potentials": {"cell_angstrom": [10.5, 10.5, 28.0], "elements": "O Si O O O O Si O O O Si O O Si O O Si Si Si O O Si O O O Si Si O Si O O O Si O O Si Si O O Si O Si O Si O O O O Si Si O O Si O O Si O O Si O O O O O O O Si O O O Si O O O Hf O O O O O Hf O O Hf O O Hf O O O Hf O O O Hf O O O Hf O Hf O O O O O O O O O O O Hf O O Hf Hf Hf O O Hf O O Hf Hf Hf Hf Hf Hf Hf O O O Hf Hf Hf O O O O O O Hf O O O Hg O Hg Hg O Hg", "tags": "01001000101100110111010010110011010010011000100000010010000101110110111111221222111211221221211221211122211212222211212222212122211111112111121211111111", "positions_angstrom": [[7.891, 5.193, 6.441], [9.259, 2.132, 10.7], [6.822, 0.282, 8.171], [1.609, 0.13, 8.121], [2.137, 1.107, 10.233], [0.536, 1.276, 6.0], [8.693, 3.921, 7.105], [8.406, 7.182, 8.142], [3.817, 0.791, 12.133], [0.491, 7.145, 8.034], [8.509, 4.797, 10.157], [7.859, 1.782, 9.964], [2.058, 3.404, 5.491], [9.74, 7.282, 9.081], [9.295, 6.194, 10.226], [6.91, 8.984, 10.213], [4.563, 2.6, 8.379], [1.544, 7.833, 10.981], [2.922, 5.183, 11.518], [6.93, 4.85, 10.539], [5.439, 8.671, 7.874], [7.328, 10.271, 14.021], [3.94, 5.146, 5.352], [1.858, 6.798, 5.761], [2.96, 5.18, 9.884], [4.308, 0.776, 6.051], [5.803, 5.917, 11.042], [1.686, 8.935, 12.148], [6.03, 9.64, 9.024], [7.02, 7.79, 5.968], [5.13, 8.994, 12.293], [3.133, 5.777, 15.128], [7.302, 1.797, 8.437], [0.098, 8.196, 10.199], [4.41, 7.724, 5.606], [0.564, 7.515, 6.438], [6.617, 8.581, 11.783], [9.622, 7.086, 5.81], [4.414, 2.258, 5.302], [3.749, 0.97, 10.528], [9.609, 1.414, 12.077], [1.221, 1.483, 8.924], [6.127, 2.892, 8.477], [3.434, 6.524, 6.088], [4.518, 5.419, 11.928], [3.928, 3.719, 7.425], [5.436, 10.142, 5.693], [4.317, 1.161, 7.642], [8.194, 6.815, 6.562], [3.628, 3.622, 5.836], [8.135, 2.38, 7.153], [1.847, 6.422, 11.818], [0.884, 2.815, 6.42], [3.536, 6.479, 7.698], [10.255, 1.683, 9.494], [1.424, 10.497, 6.499], [8.848, 4.271, 8.666], [2.868, 0.084, 5.763], [5.616, 8.594, 6.257], [9.246, 3.713, 11.108], [0.703, 9.109, 6.181], [6.681, 6.973, 11.893], [2.39, 3.865, 12.253], [4.749, 10.355, 9.841], [10.112, 3.799, 6.332], [4.154, 2.441, 9.93], [3.583, 6.56, 9.268], [1.507, 2.741, 7.936], [5.139, 6.637, 9.742], [7.704, 9.254, 12.768], [4.635, 10.312, 13.147], [2.73, 7.818, 9.85], [8.428, 0.876, 17.094], [6.636, 8.655, 18.746], [10.122, 0.623, 21.168], [8.374, 10.006, 20.882], [10.107, 0.855, 19.058], [6.622, 9.684, 22.693], [8.373, 7.283, 20.689], [8.37, 2.033, 20.682], [9.952, 4.932, 17.242], [8.213, 3.646, 16.979], [8.324, 6.155, 17.049], [4.871, 8.537, 22.271], [10.064, 6.113, 19.009], [2.867, 3.384, 18.143], [1.371, 8.539, 22.274], [1.37, 4.76, 20.884], [6.612, 0.916, 18.964], [4.871, 10.007, 20.879], [8.371, 3.284, 22.268], [10.43, 4.0, 15.385], [8.372, 4.758, 20.882], [1.299, 5.854, 17.136], [8.398, 7.538, 18.579], [3.123, 1.992, 22.638], [3.126, 7.243, 22.646], [8.522, 8.902, 17.096], [6.622, 5.872, 21.173], [4.76, 8.933, 17.056], [10.136, 10.041, 17.47], [3.118, 0.898, 19.014], [4.869, 4.759, 20.883], [6.618, 7.244, 22.641], [6.62, 1.992, 22.636], [3.189, 6.145, 18.904], [4.832, 0.903, 17.047], [4.868, 7.284, 20.686], [3.06, 8.686, 18.858], [4.869, 2.033, 20.682], [10.118, 1.99, 22.641], [1.371, 10.008, 20.881], [3.121, 0.623, 21.167], [1.368, 7.286, 20.692], [1.328, 0.898, 17.031], [8.298, 2.233, 18.536], [8.373, 8.536, 22.272], [3.367, 5.133, 17.021], [3.12, 9.685, 22.694], [1.368, 2.035, 20.684], [4.87, 3.284, 22.268], [10.123, 9.683, 22.697], [10.119, 7.241, 22.65], [1.38, 7.43, 18.528], [10.121, 5.874, 21.176], [1.368, 2.15, 18.592], [1.37, 3.286, 22.27], [6.623, 0.621, 21.166], [3.12, 5.874, 21.175], [6.623, 10.04, 17.212], [10.207, 8.632, 18.917], [4.986, 3.767, 16.927], [6.571, 3.418, 18.886], [6.631, 4.878, 17.49], [4.872, 7.595, 18.593], [4.838, 2.293, 18.443], [6.62, 4.432, 22.696], [6.658, 6.144, 19.08], [8.732, 0.481, 14.376], [10.243, 3.357, 18.46], [5.071, 6.271, 17.071], [10.121, 4.431, 22.698], [3.118, 10.087, 17.372], [3.119, 4.432, 22.698], [6.016, 0.639, 13.503], [6.732, 9.533, 15.304], [1.31, 4.142, 13.894], [3.715, 9.76, 14.382], [3.449, 7.722, 14.627], [9.365, 2.288, 14.883], [1.373, 8.858, 16.971], [0.36, 10.39, 12.147]]}, "structure_after_r2SCAN": {"cell_angstrom": [10.5, 10.5, 28.0], "elements": "O Si O O O O Si O O O Si O O Si O O Si Si Si O O Si O O O Si Si O Si O O O Si O O Si Si O O Si O Si O Si O O O O Si Si O O Si O O Si O O Si O O O O O O O Si O O O Si O O O Hf O O O O O Hf O O Hf O O Hf O O O Hf O O O Hf O O O Hf O Hf O O O O O O O O O O O Hf O O Hf Hf Hf O O Hf O O Hf Hf Hf Hf Hf Hf Hf O O O Hf Hf Hf O O O O O O Hf O O O Hg O Hg Hg O Hg", "tags": "01001000101100110111010010110011010010011000100000010010000101110110111111221222111211221221211221211122211212222211212222212122211111112111121211111111", "positions_angstrom": [[7.891, 5.193, 6.441], [9.261, 2.141, 10.69], [6.822, 0.282, 8.171], [1.609, 0.13, 8.121], [2.136, 1.116, 10.23], [0.536, 1.276, 6.0], [8.693, 3.921, 7.105], [8.406, 7.182, 8.142], [3.787, 0.78, 12.128], [0.491, 7.145, 8.034], [8.506, 4.803, 10.153], [7.86, 1.784, 9.962], [2.058, 3.404, 5.491], [9.74, 7.282, 9.081], [9.305, 6.194, 10.226], [6.913, 8.975, 10.203], [4.563, 2.6, 8.379], [1.548, 7.855, 10.962], [2.921, 5.204, 11.517], [6.93, 4.868, 10.534], [5.439, 8.671, 7.874], [7.294, 10.303, 14.0], [3.94, 5.146, 5.352], [1.858, 6.798, 5.761], [2.96, 5.195, 9.884], [4.308, 0.776, 6.051], [5.803, 5.929, 11.047], [1.718, 8.969, 12.107], [6.03, 9.64, 9.024], [7.02, 7.79, 5.968], [5.117, 8.996, 12.265], [3.151, 5.745, 15.088], [7.302, 1.797, 8.437], [0.092, 8.207, 10.195], [4.41, 7.724, 5.606], [0.564, 7.515, 6.438], [6.61, 8.59, 11.778], [9.622, 7.086, 5.81], [4.414, 2.258, 5.302], [3.746, 0.968, 10.527], [9.636, 1.434, 12.064], [1.221, 1.483, 8.924], [6.127, 2.892, 8.477], [3.434, 6.524, 6.088], [4.52, 5.414, 11.924], [3.928, 3.719, 7.425], [5.436, 10.142, 5.693], [4.317, 1.161, 7.642], [8.194, 6.815, 6.562], [3.628, 3.622, 5.836], [8.135, 2.38, 7.153], [1.858, 6.452, 11.809], [0.884, 2.815, 6.42], [3.536, 6.479, 7.698], [10.251, 1.689, 9.481], [1.424, 10.497, 6.499], [8.848, 4.271, 8.666], [2.868, 0.084, 5.763], [5.616, 8.594, 6.257], [9.24, 3.717, 11.102], [0.703, 9.109, 6.181], [6.676, 6.984, 11.905], [2.366, 3.893, 12.241], [4.752, 10.359, 9.839], [10.112, 3.799, 6.332], [4.154, 2.44, 9.93], [3.584, 6.571, 9.265], [1.507, 2.741, 7.936], [5.136, 6.653, 9.751], [7.688, 9.293, 12.747], [4.603, 10.293, 13.136], [2.726, 7.835, 9.824], [8.452, 0.884, 17.059], [6.646, 8.656, 18.721], [10.138, 0.622, 21.138], [8.391, 10.006, 20.851], [10.125, 0.854, 19.026], [6.639, 9.684, 22.662], [8.389, 7.282, 20.659], [8.386, 2.032, 20.651], [9.963, 4.949, 17.213], [8.228, 3.65, 16.953], [8.336, 6.161, 17.028], [4.888, 8.536, 22.24], [10.081, 6.11, 18.976], [2.867, 3.378, 18.096], [1.387, 8.538, 22.243], [1.387, 4.759, 20.853], [6.628, 0.915, 18.924], [4.887, 10.007, 20.848], [8.387, 3.283, 22.237], [10.376, 4.064, 15.317], [8.388, 4.757, 20.851], [1.314, 5.853, 17.1], [8.406, 7.538, 18.55], [3.139, 1.991, 22.607], [3.142, 7.242, 22.616], [8.531, 8.908, 17.075], [6.638, 5.871, 21.142], [4.771, 8.929, 17.032], [10.156, 10.035, 17.448], [3.136, 0.9, 18.982], [4.886, 4.758, 20.852], [6.634, 7.243, 22.61], [6.637, 1.991, 22.605], [3.201, 6.139, 18.87], [4.848, 0.903, 17.015], [4.884, 7.283, 20.656], [3.07, 8.68, 18.833], [4.886, 2.032, 20.651], [10.134, 1.99, 22.61], [1.387, 10.008, 20.85], [3.137, 0.622, 21.136], [1.384, 7.285, 20.661], [1.342, 0.896, 16.999], [8.323, 2.235, 18.5], [8.389, 8.535, 22.242], [3.378, 5.121, 16.996], [3.136, 9.684, 22.663], [1.384, 2.035, 20.653], [4.886, 3.283, 22.237], [10.139, 9.682, 22.666], [10.135, 7.24, 22.619], [1.393, 7.424, 18.499], [10.137, 5.873, 21.145], [1.385, 2.142, 18.563], [1.386, 3.285, 22.239], [6.64, 0.62, 21.135], [3.136, 5.873, 21.144], [6.636, 10.039, 17.197], [10.224, 8.63, 18.883], [4.998, 3.757, 16.916], [6.591, 3.415, 18.858], [6.639, 4.872, 17.462], [4.886, 7.587, 18.563], [4.855, 2.286, 18.41], [6.637, 4.431, 22.665], [6.667, 6.144, 19.048], [8.663, 0.574, 14.323], [10.268, 3.354, 18.402], [5.073, 6.266, 17.041], [10.137, 4.43, 22.667], [3.13, 10.076, 17.351], [3.136, 4.431, 22.667], [5.965, 0.641, 13.491], [6.743, 9.534, 15.28], [1.227, 4.191, 13.832], [3.697, 9.723, 14.368], [3.458, 7.691, 14.632], [9.298, 2.357, 14.866], [1.392, 8.845, 16.942], [0.38, 10.411, 12.119]]}, "run_times": ["melt and quench of 2 cells with the learned potential PET-MAD, 64 runs (152 atoms): 1,968 to 5,319 s each on 4 vCPUs (AMD EPYC, Intel Xeon).", "r²SCAN relaxation, 122 runs (152 atoms): 125 to 1,780 s each on 16 vCPUs (AMD EPYC, Intel Xeon).", "HSE06 single point, 4 runs (152 atoms): 335 to 426 s each on 16 vCPUs (AMD EPYC)."]}